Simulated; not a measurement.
{"formula": "Au2Se", "space_group": "Pn-3m", "property": "effective masses", "method": {"name": "r²SCAN+rVV10 without spin–orbit coupling or phonons, as the bare bands' conductivity masses, averaged over each edge's carriers at 300 K", "program": "The DFT code and BoltzTraP2 26.3.1", "known_error": "In our tests against HSE06 with spin–orbit coupling, r²SCAN's mean masses were 8% off for the electrons of 12 semiconductors and 13% off for the holes of nine, which were mostly too light."}, "notes": ["The distance to the next band is the least at one k-point, among the states within 0.1 eV of the edge.", "Spin–orbit coupling on its heavy atoms can change the masses markedly.", "Spin–orbit coupling splits a degenerate valence top, and in our tests on nine cubic crystals made the holes' density-of-states mass 1.8 times lighter.", "The remaining notes are on the crystal's structure and ground state.", "The gap in r²SCAN+rVV10 is typically 20 to 30% too narrow, by our tests.", "With spin–orbit coupling a gap in r²SCAN+rVV10 is usually too narrow, so it needn't be nearer the real one than the gap without."], "caution": "The crystal's structure or ground state is in some doubt; see the notes after the results.", "values": {"electron_mass_mₑ": 0.34, "electron_density_of_states_mass_mₑ": 0.33, "effective_density_of_conduction_states_at_300_K_per_cm3": 4.8e+18, "conduction_bottom_at": "Γ", "distance_to_the_next_conduction_band_eV": 0.58, "hole_mass_mₑ": 2.1, "hole_density_of_states_mass_mₑ": 6.6, "effective_density_of_valence_states_at_300_K_per_cm3": 4.2e+20, "valence_top_at": "Γ", "distance_to_the_next_valence_band_eV": 0.0}, "structure": {"origin_choice": 2, "cell": {"a": 5.503}, "sites": [["Au", "4b", 0, 0, 0], ["Se", "2a", 0.25, 0.25, 0.25]], "relaxed_in": "r²SCAN+rVV10", "starting_structure": "a calculated one from the Alexandria database"}, "ground_state": {"method": "r²SCAN+rVV10", "program": "dft", "energy_above_hull_meV_per_atom": 166, "magnetic_order": "none"}, "notes_on_the_results": {"notes": ["Three bands meet at the valence top, to within 5 meV.", "The remaining notes are on the crystal's structure and ground state.", "Another structure of this formula, one built by analogy with a form of Ag₂Se, in space group Pnma, lies 38 meV per atom below the crystal."]}, "run_times": {"this_property": ["r²SCAN+rVV10 single point with band energies, 4 runs (6 atoms, 54 k-points): from 5 s (bands at 1 k-point) to 11 s (bands at 134 k-points) on 4 vCPUs (AMD EPYC), summing to 33 s.", "r²SCAN+rVV10 single point with band energies, 3 runs (6 atoms, 54 k-points): from 7 s (bands at 207 k-points) to 11 s (bands at 320 k-points) on 16 vCPUs (AMD EPYC), summing to 27 s.", "BoltzTraP2, band interpolation and Boltzmann transport (6 atoms, 5 bands, 426 irreducible k-points): 16 s on 4 vCPUs (AMD EPYC).", "Together these used 10 vCPU-minutes."]}}